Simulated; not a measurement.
{"title": "Bi dissolved in CoSi₂", "series": ["Bi in silicides, on a metal's site", "Bi in silicides, on a non-metal's site", "Guests in CoSi₂, on the Co site", "Guests in CoSi₂, on the Si site"], "method": "Plane-wave PAW DFT in our DFT code, in a neutral periodic cell of the ideal crystal, of fixed size, at 0 K, with no zero-point energy or spin–orbit coupling. The learned potential PET-OMat-S 1.0 proposed starting structures, and gives none of the values. r²SCAN relaxed them with quicker settings: a 2×2×2 k-mesh, a smearing of 0.2 eV, coarser grids, larger cores for a host's late metals, and plane waves that fade out around 390 eV. r²SCAN's energies are single points at those structures, on a 5×5×5 mesh (interpolated from a coarser one) with that cutoff at 510 eV and a search for lower electronic and magnetic states, and are extrapolated from a smearing of 0.1 eV to none. PBEsol, RPBE and optB86b-vdW gave single points on the coarse mesh, with spin only where r²SCAN has moments and with those structures stretched to each one's own lattice, and take r²SCAN's correction for the mesh.", "definitions": "A solution energy is that of putting one guest atom in the crystal, and is positive where that costs energy. The guest comes from rhombohedral Bi. A removed host atom goes to a reservoir at either of two limits. Each is where the host meets that pure element (hexagonal close-packed Co; diamond-cubic Si) or, if that comes first, where the other element's vacancies cost nothing. Each method has its own limits, which are named as in r²SCAN. These are outer bounds, which ignore antisites, the host's other compounds and any that the guest would form. A relaxation volume is by how much the defect would swell a free crystal, from the cell's pressure. The strain energy is roughly what that swelling would take off the solution energy, and hasn't been taken off. A route's highest saddle includes the making of any vacancy, and so is its activation energy in equilibrium, along its easiest direction. Routes and sites that aren't listed aren't compared, and may be lower.", "known_errors": "These solution energies haven't been checked against measurements. In compounds, activation energies were on average 51% off the measured ones, and 9 of 10 were too high. That misses our mark for the values. In tests, a final mesh 1.6 times as dense moved 9 solution energies by 0.03 eV on average (0.9% of their size, and 0.06 eV at most). Cells of twice the size moved 15 solution energies by 0.05 eV on average (1.4% of their size, and 0.19 eV at most). VASP in our DFT code's place moved 9 solution energies by 0.01 eV on average (0.3% of their size, and 0.03 eV at most).", "doubts": ["Some of these results are doubtful; see the notes after them."], "host": {"name": "CoSi₂", "structure": "fluorite", "space_group": "Fm-3m (225)", "r²SCAN lattice constants, Å": [5.316, 5.316, 5.316], "r²SCAN bulk modulus, GPa": 197, "supercell": "192 sites, at least 15.04 Å from their images", "formation energy, eV per atom": {"r²SCAN": -0.41, "PBEsol": -0.58, "RPBE": -0.41, "optB86b-vdW": -0.45}, "r²SCAN mean Bader charges, e": {"Co": -1.16, "Si": 0.58}, "r²SCAN chemical potentials, in eV from the pure elements'": {"Co-rich": {"Co": 0.0, "Si": -0.62}, "Si-rich": {"Co": -1.23, "Si": 0.0}}}, "sites": {"on the Co site": {"solution energy, eV": {"against pure Co": {"r²SCAN": 5.23, "PBEsol": 5.24, "RPBE": 5.02, "optB86b-vdW": 5.18}, "Co-rich": {"r²SCAN": 5.23, "PBEsol": 5.24, "RPBE": 5.02, "optB86b-vdW": 5.18}, "Si-rich": {"r²SCAN": 4.0, "PBEsol": 3.51, "RPBE": 3.78, "optB86b-vdW": 3.84}}, "agreement": "r²SCAN, PBEsol, RPBE and optB86b-vdW put its value against pure Co from 5.02 to 5.24 eV, a spread of 4% of r²SCAN's value.", "in r²SCAN": {"guest's nearest atoms' distances, Å": {"Si": [2.69, 2.69, 2.69, 2.69, 2.69, 2.69, 2.7, 2.7]}, "guest's Bader charge, e": -0.41, "guest's Bader volume, Å³": 23.4, "guest's moment, μB": 0.0, "relaxation volume, Å³": 24.9, "those distances in the perfect crystal, Å": {"Si": [2.3, 2.3, 2.3, 2.3, 2.3, 2.3, 2.3, 2.3]}, "guest's distance from the site, Å": 0.0, "largest move of a host atom, Å": 0.4, "strain energy of the fixed cell, eV": 0.16, "atoms around the guest (x y z from it, Å)": "Si 1.56 -1.55 1.56; Si 1.56 -1.56 -1.56; Si -1.56 1.56 -1.55; Si -1.55 -1.56 1.56; Si -1.56 1.55 1.56; Si 1.56 1.56 -1.55; Si -1.56 -1.56 -1.56; Si 1.56 1.56 1.56"}}, "on the Si site": {"solution energy, eV": {"against pure Si": {"r²SCAN": 3.46, "PBEsol": 3.32, "RPBE": 3.24, "optB86b-vdW": 3.2}, "Co-rich": {"r²SCAN": 2.85, "PBEsol": 2.45, "RPBE": 2.62, "optB86b-vdW": 2.52}, "Si-rich": {"r²SCAN": 3.46, "PBEsol": 3.32, "RPBE": 3.24, "optB86b-vdW": 3.2}}, "agreement": "r²SCAN, PBEsol, RPBE and optB86b-vdW put its value against pure Si from 3.20 to 3.46 eV, a spread of 8% of r²SCAN's value.", "in r²SCAN": {"guest's nearest atoms' distances, Å": {"Co": [2.45, 2.45, 2.45, 2.45], "Si": [2.79, 2.79, 2.79, 2.79, 2.79, 2.79]}, "guest's Bader charge, e": 0.28, "guest's Bader volume, Å³": 19.1, "guest's moment, μB": 0.0, "relaxation volume, Å³": 14.5, "those distances in the perfect crystal, Å": {"Co": [2.3, 2.3, 2.3, 2.3], "Si": [2.66, 2.66, 2.66, 2.66, 2.66, 2.66]}, "guest's distance from the site, Å": 0.0, "largest move of a host atom, Å": 0.15, "strain energy of the fixed cell, eV": 0.05, "atoms around the guest (x y z from it, Å)": "Co -1.41 1.41 1.42; Co 1.42 -1.41 1.42; Co 1.41 1.42 -1.41; Co -1.42 -1.42 -1.41; Si 2.79 0.00 0.00; Si 0.00 2.79 0.00; Si 0.00 0.00 2.79; Si 0.00 0.00 -2.79; Si 0.00 -2.79 0.00; Si -2.79 0.00 0.00"}}}, "compared": {"Co-rich": {"lowest of these sites": {"r²SCAN": "Si site", "PBEsol": "Si site", "RPBE": "Si site", "optB86b-vdW": "Si site"}, "each route's highest saddle over the guest on its lowest site, eV": {"by Si vacancies": {"r²SCAN": 2.28, "PBEsol": 2.02, "RPBE": 1.77, "optB86b-vdW": 1.93}}}, "Si-rich": {"lowest of these sites": {"r²SCAN": "Si site", "PBEsol": "Si site", "RPBE": "Si site", "optB86b-vdW": "Si site"}, "each route's highest saddle over the guest on its lowest site, eV": {"by Si vacancies": {"r²SCAN": 2.9, "PBEsol": 2.89, "RPBE": 2.39, "optB86b-vdW": 2.6}}}}, "notes_on_the_results": {"doubts": ["The route by Si vacancies has doubts, which its own record lists."]}, "run_times": ["r²SCAN relaxation of the perfect supercell, in our DFT code (192 atoms): 121 s on 16 vCPUs (AMD EPYC).", "r²SCAN single points at the full cutoff, on the fine mesh with a search for lower electronic states, and on the coarse mesh, in our DFT code (192 atoms): 898 s on 32 vCPUs (AMD EPYC).", "single points in PBEsol, RPBE, optB86b-vdW, in our DFT code (192 atoms): 211 s on 8 vCPUs (AMD EPYC).", "relaxations of a reference crystal or molecule in each functional, in our DFT code, 8 runs (2 to 8 atoms): 6 to 62 s each on 8 vCPUs (AMD EPYC).", "a search for single sites' forms with the learned potential PET-OMat-S 1.0, which only proposes structures, 2 runs (192 atoms): 93 to 131 s each on 4 vCPUs (AMD EPYC).", "r²SCAN relaxations of one site, in our DFT code, 2 runs (192 atoms): 84 to 96 s each on 8 vCPUs (AMD EPYC).", "r²SCAN single points at the full cutoff, on the fine mesh with a search for lower electronic states, and on the coarse mesh, in our DFT code, 2 runs (192 atoms): 64 to 72 s each on one H100.", "single points in PBEsol, RPBE, optB86b-vdW, in our DFT code, 2 runs (192 atoms): 12 to 15 s each on one H100."]}